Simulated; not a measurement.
{"formula": "CrTiMoO6", "space_group": "P4_2nm", "property": "band gap and magnetic moments under pressure", "method": {"name": "r²SCAN+U (U = 1 eV on Cr, 1.4 eV on Ti and 2.7 eV on Mo), from cells of slightly less and more volume with the shape and atoms relaxed, at 0 K", "program": "dft", "known_error": "In our tests of r²SCAN on nine mostly stiff crystals without moments, the gap's dE/d ln V was on average 1.0 eV from the measured one and its dE/dP 7 meV per GPa, though a soft crystal's error per GPa can be many times that, and those tests say nothing of a magnet's slopes."}, "notes": ["The remaining notes are on the crystal's structure and ground state.", "The gap in r²SCAN+U may be too narrow, but a U on Mo or W can also open a gap in a crystal that is really a metal.", "r²SCAN+U can choose the wrong magnetic order, or give one to a crystal that really has none."], "values": {"gap_slope_with_pressure_meV_per_GPa": -7.3, "gap_slope_with_log_volume_eV": 1.72, "least_direct_gap_slope_with_log_volume_eV": 2.37, "log_moment_slope_with_log_volume": 0.28, "hydrostatic_bulk_modulus_GPa": 237}, "structure": {"cell": {"a": 4.568, "c": 9.087}, "sites": [["Cr", "2a", 0, 0, 0], ["Ti", "2a", 0, 0, 0.3379], ["Mo", "2a", 0, 0, 0.667], ["O", "4c", 0.1961, 0.1961, 0.4954], ["O", "4c", 0.1963, 0.1963, 0.8331], ["O", "4c", 0.2014, 0.2014, 0.1662]], "relaxed_in": "r²SCAN+U (U = 1 eV on Cr, 1.4 eV on Ti and 2.7 eV on Mo)", "starting_structure": "a calculated one from the Alexandria database"}, "ground_state": {"method": "r²SCAN+U", "program": "dft", "energy_above_hull_meV_per_atom": 10, "band_gap_eV": 1.13, "magnetic_order": "ferromagnetic"}, "notes_on_the_results": {"notes": ["With 2% less and more volume (steps of 0.02 in ln V), and the shape and atoms relaxed, in the same magnetic order, the pressure changes by +4.97 and −4.52 GPa, which is a bulk modulus of 237 GPa. Each 1% of volume changes a by 0.37% and c by 0.26%.", "The r²SCAN+U gap changes by −35 meV when squeezed and by +34 meV when stretched, so dE/d ln V is 1.72 eV and dE/dP is −7.3 meV per GPa.", "The least direct gap changes by −47 meV when squeezed and by +48 meV when stretched, so its dE/d ln V is 2.37 eV and its dE/dP is −10.0 meV per GPa.", "The integral of the spin density's size, which is 0.48 μB per atom, changes by −0.54% when squeezed and by +0.59% when stretched, so d ln m/d ln V is 0.28. The net moment doesn't change."]}, "run_times": {"this_property": ["r²SCAN+U relaxation in a fixed cell, 5 runs (18 atoms, 192 k-points, spin-polarised): from 18 s (2 steps) to 46 s (6 steps) on 16 vCPUs (AMD EPYC), summing to 2.6 min.", "r²SCAN+U single point with band energies, 3 runs (18 atoms, 192 k-points, bands at 34 k-points, spin-polarised): 18 to 20 s each on 16 vCPUs (AMD EPYC), summing to 58 s.", "Together these used 57 vCPU-minutes."]}}